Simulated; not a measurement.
{"material": "amorphous SiO₂/largely crystalline HfO₂ with an oxide layer of 50% Ce and 50% Nb", "family": "dipole layers between amorphous silica and largely crystalline hafnia", "design": {"dopant": "Nb", "codopant": "Ce", "share": 50}, "added_cations_1e14_per_cm2": {"Ce": 3.63, "Nb": 3.63}, "method": "Learned potentials made this structure. NEP89 quenched the two films, and PET-MAD relaxed them, and then, with every mass set to 25 u, melted the middle of the stack at 5000 K, held it at 3200 K for 4.5 ps, cooled it to 1400 K in 9 ps and then to 100 K, and relaxed it. r²SCAN at 500 eV (PAW, Γ point, dipole correction) then relaxed it for up to 12 steps, towards 0.12 eV/Å. Atoms tagged 0 stayed where the potentials put them, and those tagged 2 moved as one body. The undoped stacks' and crystalline oxides' values were calculated beforehand in the DFT code, with the same PAW files. A threshold shift is the vacuum step of a blank, which is the same stack with a layer of HfO₂, less this stack's.", "check_against_measurements": "This method missed its check: for six elements, differences between mean shifts were 0.32 V off, where 0.25 was allowed and predicting no change gives 0.44. That supports a large change's direction, and not its size. The other quantities are unchecked. No measured shift was compared for Ce. No measured shift was compared for Nb.", "limits": "There is no silicon channel, gate metal or fixed charge, and the layer was put at the interface by hand. The potentials have no explicit long-range electrostatics. PET-MAD's energies favour large dipoles more than r²SCAN's do, so it probably exaggerates differences between layers. The slab's free faces can set its gap. The melt's height is fixed by an assumed volume for each oxide, which the added thickness mostly repeats.", "note": "This is one small glass. Its step scatters from glass to glass by 0.6 to 1.2 V, depending on the layer, so only the mean of many is a prediction. A state's shares are as the DFT code divides it among the atoms, and another division would give other shares.", "zero_of_the_shifts": "The blank only adds HfO₂ to HfO₂, which should shift nothing, yet its vacuum step lies 0.26 ± 0.05 V from that of the stack with no layer, for an unknown cause. So the zero of these shifts is unsure by about that much, and those from the blank were mostly more negative than the measured ones.", "threshold_shift_of_all_cells_V": {"mean": -0.477, "standard_error": 0.052, "cells": 123, "mean_from_the_stack_with_no_layer": -0.204}, "r2SCAN": {"vacuum_step_hafnia_less_silica_eV": -1.71, "slab_gap_eV": 1.317, "highest_filled_state_shares": {"Si": 0.0, "O": 0.94, "Hf": 0.05, "Ce": 0.01, "Nb": 0.0}, "lowest_empty_state_shares": {"Si": 0.0, "O": 0.03, "Hf": 0.0, "Ce": 0.96, "Nb": 0.0}, "threshold_shift_V": 0.337, "largest_force_left_eV_per_angstrom": 0.103, "dopants": {"Ce": {"effective_coordination_number": 5.09, "oxygen_bond_angstrom": 2.244, "share_of_its_oxygens_on_Si": 0.27, "share_of_its_oxygens_on_Hf": 0.73}, "Nb": {"effective_coordination_number": 4.39, "oxygen_bond_angstrom": 1.897, "share_of_its_oxygens_on_Si": 0.42, "share_of_its_oxygens_on_Hf": 0.47}}, "Si_O_Si_bridges": 41, "oxygens_on_one_Si": 14, "O_O_bonds": 0}, "structure_from_the_learned_potentials": {"cell_angstrom": [10.5, 10.5, 30.0], "elements": "Si Si Si O Si O Si O O O O Si Si Si Si O O Si O Si Si O O Si O Si O O Si O O Si O Si O Si Si O Si Si Si O O O O O O O O Si O O O O Si O O O O O O O O O O O O O O O O O O Hf Hf O O O O O O O O O Hf O O O O O O O O Hf O O O Hf O Hf O O Hf O Hf Hf Hf O O O Hf O O Hf Hf O O Hf O O Hf Hf O O O Hf Hf O O Hf Hf O Hf O O O O Hf Hf O O Hf O O O O O Ce Nb O O Ce O Ce O Nb O O O O O O O Nb Nb O Ce O O O", "tags": "10111100011101110101110110100110100001000111000001010100100100000101011121111211211122212221211122121122112222222211222211212111121121211212122111111111111111111111111111", "positions_angstrom": [[0.066, 0.497, 15.451], [4.583, 10.281, 6.308], [4.388, 6.213, 10.699], [0.246, 8.724, 10.163], [6.894, 9.543, 12.908], [8.619, 4.089, 10.156], [7.96, 3.932, 8.694], [3.571, 0.845, 5.55], [2.392, 4.998, 7.812], [2.913, 0.651, 9.955], [5.718, 6.718, 9.88], [8.275, 6.851, 12.067], [2.43, 1.911, 6.067], [4.585, 0.898, 12.756], [4.941, 3.116, 10.609], [5.566, 10.224, 12.19], [4.439, 0.126, 7.911], [10.128, 6.384, 14.44], [9.932, 1.533, 7.566], [7.841, 3.865, 11.528], [9.026, 1.107, 11.642], [4.319, 6.847, 12.149], [4.771, 2.489, 9.089], [2.43, 9.694, 13.907], [6.486, 3.194, 11.028], [3.667, 1.329, 8.712], [3.078, 6.692, 9.886], [2.744, 3.464, 5.639], [8.448, 7.494, 6.865], [9.504, 7.044, 13.09], [3.042, 0.345, 12.888], [3.612, 7.319, 6.595], [9.296, 6.856, 15.738], [7.721, 10.218, 6.126], [0.664, 5.128, 5.946], [2.115, 6.365, 8.644], [6.062, 6.389, 8.333], [8.684, 2.651, 12.281], [2.249, 4.91, 6.187], [8.604, 1.15, 8.42], [9.87, 1.815, 5.962], [4.338, 4.588, 10.643], [4.02, 6.406, 14.897], [8.833, 6.933, 10.551], [9.361, 3.34, 5.625], [0.924, 1.578, 5.498], [7.606, 2.42, 8.235], [9.434, 7.773, 8.143], [8.337, 8.736, 5.824], [10.028, 7.404, 9.573], [4.711, 6.505, 7.473], [4.369, 2.162, 11.784], [7.852, 10.403, 7.739], [8.127, 0.036, 12.458], [9.651, 4.77, 6.369], [9.295, 4.494, 7.941], [0.642, 6.273, 9.289], [6.132, 10.405, 5.781], [3.072, 6.178, 5.539], [7.706, 5.3, 12.28], [4.128, 8.732, 6.009], [7.008, 7.414, 7.559], [8.808, 6.131, 6.034], [6.715, 4.896, 8.323], [2.352, 7.602, 7.605], [0.826, 7.819, 17.308], [8.712, 0.802, 5.383], [3.428, 9.414, 15.111], [2.51, 1.845, 7.694], [8.782, 0.98, 10.023], [7.205, 8.04, 12.338], [2.542, 4.978, 16.909], [8.74, 1.606, 24.544], [8.915, 6.859, 20.472], [2.476, 10.463, 20.617], [4.688, 8.328, 16.983], [8.864, 3.424, 19.209], [8.709, 3.356, 22.589], [4.809, 1.915, 20.862], [5.08, 1.231, 14.262], [1.055, 8.592, 24.617], [6.214, 3.249, 18.877], [4.538, 5.088, 20.993], [5.6, 4.665, 16.379], [4.864, 5.094, 23.073], [8.743, 8.598, 24.553], [8.707, 10.345, 22.597], [7.662, 7.559, 17.679], [5.984, 3.347, 22.777], [3.494, 1.598, 24.556], [8.712, 6.856, 22.588], [0.827, 3.685, 18.204], [0.739, 6.85, 22.788], [0.175, 3.323, 20.111], [7.546, 8.471, 20.216], [2.948, 7.042, 18.447], [3.495, 8.589, 24.544], [7.453, 6.847, 24.17], [6.23, 10.082, 17.787], [10.12, 5.102, 23.075], [9.881, 4.736, 14.26], [1.106, 1.237, 16.463], [7.448, 3.351, 24.17], [3.46, 6.827, 22.596], [3.408, 6.896, 20.491], [8.742, 10.173, 20.345], [10.12, 8.597, 23.086], [3.454, 10.351, 22.599], [3.455, 3.338, 22.59], [3.493, 5.085, 24.55], [10.12, 1.599, 23.082], [1.053, 1.6, 24.612], [1.05, 5.1, 24.608], [7.451, 10.349, 24.178], [5.316, 1.245, 18.687], [7.114, 0.877, 19.92], [0.732, 3.349, 22.791], [2.204, 10.345, 24.187], [6.304, 8.595, 24.601], [0.733, 10.347, 22.804], [3.493, 3.432, 20.435], [1.261, 5.834, 18.229], [6.299, 5.098, 24.599], [9.606, 1.641, 14.795], [8.74, 5.106, 24.54], [6.041, 8.279, 18.814], [2.34, 2.789, 17.037], [1.893, 2.144, 20.597], [2.374, 5.007, 12.812], [2.203, 6.841, 24.18], [5.303, 10.115, 15.912], [9.341, 9.537, 18.569], [4.863, 1.599, 23.079], [2.269, 8.508, 20.803], [6.301, 1.604, 24.603], [9.644, 9.781, 16.009], [4.974, 8.064, 20.59], [4.871, 8.593, 23.077], [4.216, 6.224, 16.845], [5.979, 10.348, 22.793], [1.416, 10.387, 18.945], [2.204, 3.345, 24.178], [5.985, 6.844, 22.779], [10.071, 5.076, 21.011], [9.946, 8.599, 21.036], [6.008, 1.78, 16.611], [3.826, 0.648, 17.046], [2.515, 9.437, 17.549], [9.444, 8.262, 17.188], [2.188, 8.514, 12.807], [5.537, 6.306, 18.405], [1.542, 10.032, 11.071], [3.544, 3.06, 15.441], [7.422, 5.11, 17.995], [6.613, 9.5, 14.503], [5.404, 3.017, 15.412], [4.032, 10.273, 19.438], [6.903, 3.352, 14.183], [0.095, 0.853, 11.83], [9.755, 1.575, 20.909], [2.074, 5.096, 19.986], [8.456, 3.753, 16.408], [9.776, 6.4, 18.666], [2.835, 6.531, 13.451], [8.74, 3.321, 14.713], [0.987, 10.252, 14.339], [7.348, 3.003, 20.586], [1.174, 6.75, 14.56], [7.468, 5.49, 20.1], [3.66, 2.746, 18.515]]}, "structure_after_r2SCAN": {"cell_angstrom": [10.5, 10.5, 30.0], "elements": "Si Si Si O Si O Si O O O O Si Si Si Si O O Si O Si Si O O Si O Si O O Si O O Si O Si O Si Si O Si Si Si O O O O O O O O Si O O O O Si O O O O O O O O O O O O O O O O O O Hf Hf O O O O O O O O O Hf O O O O O O O O Hf O O O Hf O Hf O O Hf O Hf Hf Hf O O O Hf O O Hf Hf O O Hf O O Hf Hf O O O Hf Hf O O Hf Hf O Hf O O O O Hf Hf O O Hf O O O O O Ce Nb O O Ce O Ce O Nb O O O O O O O Nb Nb O Ce O O O", "tags": "10111100011101110101110110100110100001000111000001010100100100000101011121111211211122212221211122121122112222222211222211212111121121211212122111111111111111111111111111", "positions_angstrom": [[0.208, 0.323, 15.53], [4.583, 10.281, 6.308], [4.408, 6.167, 10.707], [0.251, 8.742, 10.164], [6.967, 9.476, 12.934], [8.629, 4.059, 10.154], [7.96, 3.932, 8.694], [3.571, 0.845, 5.55], [2.392, 4.998, 7.812], [2.922, 0.637, 9.964], [5.719, 6.706, 9.882], [8.324, 6.778, 12.1], [2.43, 1.911, 6.067], [4.666, 0.825, 12.781], [4.98, 3.067, 10.628], [5.64, 10.149, 12.213], [4.439, 0.126, 7.911], [10.202, 6.229, 14.449], [9.932, 1.533, 7.566], [7.892, 3.799, 11.539], [9.077, 1.037, 11.63], [4.358, 6.802, 12.162], [4.771, 2.489, 9.089], [2.547, 9.572, 13.944], [6.526, 3.131, 11.053], [3.667, 1.329, 8.712], [3.087, 6.641, 9.898], [2.744, 3.464, 5.639], [8.448, 7.494, 6.865], [9.546, 6.936, 13.14], [3.139, 0.235, 12.922], [3.612, 7.319, 6.595], [9.421, 6.668, 15.793], [7.721, 10.218, 6.126], [0.664, 5.128, 5.946], [2.115, 6.365, 8.644], [6.062, 6.389, 8.333], [8.747, 2.574, 12.272], [2.249, 4.91, 6.187], [8.604, 1.15, 8.42], [9.87, 1.815, 5.962], [4.387, 4.544, 10.68], [4.128, 6.248, 14.974], [8.877, 6.913, 10.585], [9.361, 3.34, 5.625], [0.924, 1.578, 5.498], [7.606, 2.42, 8.235], [9.434, 7.773, 8.143], [8.337, 8.736, 5.824], [10.03, 7.414, 9.577], [4.711, 6.505, 7.473], [4.428, 2.077, 11.793], [7.852, 10.403, 7.739], [8.196, -0.034, 12.468], [9.651, 4.77, 6.369], [9.295, 4.494, 7.941], [0.65, 6.291, 9.302], [6.132, 10.405, 5.781], [3.072, 6.178, 5.539], [7.741, 5.236, 12.287], [4.128, 8.732, 6.009], [7.008, 7.414, 7.559], [8.808, 6.131, 6.034], [6.715, 4.896, 8.323], [2.352, 7.602, 7.605], [1.036, 7.569, 17.367], [8.712, 0.802, 5.383], [3.54, 9.283, 15.151], [2.51, 1.845, 7.694], [8.797, 0.95, 10.021], [7.262, 7.969, 12.384], [2.74, 4.758, 17.028], [8.942, 1.412, 24.66], [9.121, 6.656, 20.576], [2.623, 10.247, 20.744], [4.776, 8.17, 17.064], [9.08, 3.237, 19.321], [8.912, 3.163, 22.705], [5.089, 1.771, 20.978], [5.165, 1.143, 14.288], [1.257, 8.398, 24.733], [6.443, 3.063, 18.966], [4.748, 4.89, 21.11], [5.757, 4.492, 16.452], [5.066, 4.901, 23.19], [8.945, 8.405, 24.669], [8.909, 10.152, 22.713], [7.861, 7.323, 17.799], [6.186, 3.154, 22.893], [3.696, 1.405, 24.672], [8.914, 6.663, 22.704], [1.069, 3.434, 18.345], [0.942, 6.657, 22.904], [0.385, 3.114, 20.232], [7.74, 8.272, 20.313], [3.12, 6.825, 18.564], [3.697, 8.396, 24.66], [7.656, 6.654, 24.286], [6.341, 9.891, 17.854], [10.322, 4.909, 23.191], [9.95, 4.592, 14.234], [1.247, 1.043, 16.55], [7.65, 3.158, 24.286], [3.662, 6.634, 22.712], [3.616, 6.678, 20.598], [8.95, 9.956, 20.43], [10.322, 8.404, 23.203], [3.656, 10.158, 22.715], [3.657, 3.145, 22.706], [3.695, 4.892, 24.666], [10.322, 1.406, 23.198], [1.255, 1.407, 24.728], [1.252, 4.907, 24.724], [7.653, 10.156, 24.294], [5.509, 1.056, 18.806], [7.315, 0.658, 19.999], [0.934, 3.156, 22.907], [2.406, 10.152, 24.303], [6.506, 8.402, 24.717], [0.935, 10.154, 22.92], [3.702, 3.23, 20.564], [1.477, 5.593, 18.345], [6.501, 4.905, 24.715], [9.721, 1.448, 14.872], [8.942, 4.913, 24.657], [6.241, 8.088, 18.892], [2.564, 2.509, 17.159], [2.107, 1.928, 20.743], [2.549, 4.852, 12.877], [2.405, 6.648, 24.297], [5.394, 9.975, 15.975], [9.521, 9.29, 18.659], [5.065, 1.406, 23.196], [2.475, 8.291, 20.911], [6.503, 1.411, 24.719], [9.876, 9.56, 16.121], [5.161, 7.863, 20.642], [5.073, 8.4, 23.193], [4.37, 6.031, 16.907], [6.181, 10.155, 22.909], [1.566, 10.185, 19.066], [2.406, 3.152, 24.294], [6.188, 6.651, 22.895], [10.267, 4.884, 21.118], [10.146, 8.4, 21.144], [6.137, 1.587, 16.688], [3.903, 0.503, 17.133], [2.664, 9.216, 17.669], [9.647, 8.01, 17.278], [2.29, 8.395, 12.852], [5.709, 6.138, 18.465], [1.624, 9.951, 11.122], [3.693, 2.885, 15.55], [7.584, 4.896, 18.098], [6.694, 9.427, 14.535], [5.547, 2.842, 15.494], [4.182, 10.147, 19.571], [7.03, 3.186, 14.242], [0.152, 0.773, 11.809], [9.939, 1.373, 21.018], [2.281, 4.871, 20.118], [8.616, 3.592, 16.43], [9.979, 6.221, 18.758], [2.951, 6.391, 13.511], [8.869, 3.143, 14.734], [1.108, 10.142, 14.363], [7.571, 2.771, 20.703], [1.252, 6.595, 14.54], [7.664, 5.294, 20.196], [3.888, 2.556, 18.65]]}, "run_times": ["melt and quench of 2 cells with the learned potential PET-MAD, 64 runs (170 atoms): 2,594 to 6,460 s each on 4 vCPUs (AMD EPYC, Intel Xeon).", "r²SCAN relaxation, 128 runs (170 atoms): 470 to 13,228 s each on 16 vCPUs (AMD EPYC, Intel Xeon).", "HSE06 single point, 4 runs (170 atoms): 803 to 1,091 s each on 16 vCPUs (AMD EPYC)."]}